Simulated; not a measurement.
{"reaction": "[La(H₂O)₉]³⁺ + C₆H₅O₇³⁻ ⇌ [La(C₆H₅O₇)(H₂O)₆] + 3 H₂O", "what": "Binding of C₆H₅O₇³⁻, to give La(III) with 1 × citrate, at a net charge of 0", "ligand": {"name": "citrate", "as_a_neutral_molecule": "C₆H₈O₇", "SMILES_without_its_movable_protons,_and_with_its_donors_numbered": "[O-:1]C(CC([O-:4])=[O:5])(CC([O-:6])=[O:7])C([O-:2])=[O:3]"}, "about": "An equilibrium in water at 25 °C and infinite dilution, of the sort that decides what wet etches, cleans and polishes dissolve and keep in solution. A complex here has one central atom, and is given in its lowest form found, with whatever number of bound waters that has. Ions and ligands are crossed to fill series, so many of these species would really precipitate, polymerise or react further, or form too slowly to be seen, and none of that is considered.", "series": ["Binding of C₆H₅O₇³⁻, to give M(III) with 1 × citrate, at a net charge of 0", "Binding of L, with a charge of −3, to give La(III) with 1 × L, at a net charge of 0", "Binding of C₆H₅O₇³⁻, to give La(III) with n × citrate, at a net charge of +3 − 3n"], "method": {"solvent": "There are two models of the water, both inside a continuum. The fuller one gives each solute 12 explicit outer waters, beyond any that are bound to its centre. The other has no outer waters. The continuum has no hydrogen bonds, and hydrates small or highly charged ions too weakly, so without outer waters a reaction that neutralises charge is often too favourable by many powers of ten.", "structures": "The learned potential OrbMol-v2, with a cheap continuum and corrections from DFT, searched the number of bound waters, the donors, the protons' places, the shape and the conformation. The lowest forms were then relaxed in B3LYP-D4 by PySCF, in C-PCM water with SMD's radii, with def2-SVP on H to F, def2-TZVP on heavier atoms (less the main groups' f functions), and diffuse functions on N, chalcogens and halogens. They were ranked by their free energy in ωB97M-V, the main method, less 8 kJ/mol for each bound water, which is our estimate of its gain from outer waters. The lowest was given outer waters, as were any close second and any likely form with one or two more bound waters, which may last only among outer ones. The lowest of those was then taken, by that method and the potential's vibrations, or by DFT's own where those were in doubt. It's used in every method. The model with no outer waters uses the form from which that cluster was begun, which needn't be its own lowest. Except under its clusters, a species is described below as it is with no outer waters.", "outer_waters": "The learned potential searched about 250 arrangements of the outer waters on that form, and B3LYP-D4 relaxed the whole of the likeliest cluster in which the solute keeps its protons and ligands. Its vibrations are from one-sided differences of DFT's forces, less the potential's estimate of their anharmonic error. A solute X has the chemical potential of X(H₂O)₁₂, less that of (H₂O)₁₂ at a twelfth of the liquid's concentration. One minimum so stands for the liquid's many arrangements. Bound waters may come off as it relaxes, which leaves more than 12 outer ones, and those further ones are subtracted at water's own chemical potential. The solute's conformation isn't searched again among the waters, so it may keep an inner hydrogen bond that they would really open. A free ligand, or an ion with only water's ligands, usually has the mean of two or three independent searches. Any CCSD(T) value with outer waters is ωB97M-V's, plus what CCSD(T) changes in the reaction without them, in which each proton is for this counted as H₃O⁺ less H₂O. There is none if a species has another form among the waters.", "free_energies": "All methods share the terms for nuclear motion: a rigid rotor with B3LYP-D4's unscaled harmonic vibrations, from differences of its forces, with Grimme's free-rotor entropy for modes under about 100 cm⁻¹. Small imaginary wavenumbers, which waters' nearly free turns often give, count as real. The terms include the spin's multiplicity and the symmetry number, which for a complex and its clusters is that of its donors on the nearest ideal polyhedron, halved if it's chiral and its ligand isn't. A linear complex has the whole molecule's, if that is larger. Other forms, conformers and orbital degeneracy aren't counted. Solutes are at 1 mol/L, and water is the pure liquid.", "stand_ins": "So it searched again, with a closed-shell element standing in for the centre, for the forms and outer waters of [La(H₂O)₉]³⁺, and for the forms and outer waters of [La(C₆H₅O₇)(H₂O)₆]. DFT relaxed both results with the real element, and the second was taken if it was clearly lower or a new form.", "energies": "Final energies are single points by PySCF, in the def2-TZVPD basis with density fitting, in SMD's continuum of water at 25 °C, with SMD18's radii for Br and I and at least 2 Å for each metal. Elements past Kr have def2's scalar-relativistic core potentials, and there is no other relativity, no spin–orbit coupling and no counterpoise correction. The second continuum is C-PCM, with 1.2 times the van der Waals radii (1.32 Å for H, and at least 2.4 Å for metals) and no surface tensions. The values in a vacuum are on the same structures. There most ions with two or more negative charges don't bind their last electrons, which only the basis holds in.", "water": "With outer waters, a water molecule's chemical potential is the step from (H₂O)₁₂ to (H₂O)₁₃, by the means of about 16 searches of each. Without them, it's that of one molecule in the continuum, at 55.34 mol/L.", "properties": "Charges, spins and Wiberg's bond orders are of ωB97M-V's orbitals in SMD, in intrinsic atomic orbitals that are built on the free atoms' Hartree–Fock orbitals. The frontier levels are that calculation's too, where the lowest empty one is often a diffuse state, and the dipole is about the centre of mass.", "tests": "Of 464 species that were searched again with twice the starts, 13 came out over 14 kJ/mol lower with outer waters, which is 2.5 powers of ten in a constant, and 13 as much higher. The largest fall was 25 kJ/mol. Of 925 searches of outer waters on ions that had several, 1 ended over 25 kJ/mol above their middle one, or the lower of two. Such a stray is left out, but wouldn't be noticed in a complex with a ligand, which nearly always has only one. In 189 reactions with no outer waters, ωB97M-V/def2-QZVPPD was 2.9 kJ/mol from the main method on average (4.2% of their free energies' mean size). In 189 reactions with no outer waters, ωB97M-V by Psi4 was 0.9 kJ/mol from the main method on average (1.3% of their free energies' mean size).", "runs": "The runs below include those on rival forms, whose warnings needn't apply to the forms that are used."}, "results": [{"model": "with 12 outer waters", "equation": "[La(H₂O)₉]³⁺ + C₆H₅O₇³⁻ ⇌ [La(C₆H₅O₇)(H₂O)₆] + 3 H₂O", "known_error": "Against 553 binding constants that were measured, or follow from measured constants, ωB97M-V's values with 12 outer waters were 2.5 powers of ten off on average (50% of their mean size), with a mean error of +1.8. The other methods' average misses were: PBE0-D3(BJ) 3.3, r²SCAN-D4 2.9, CCSD(T) 2.5 (on 131). Between like-charged cases that differ only in the ion or the ligand, the 2741 changes were off by 67% of their measured mean size, and 92% of the 1754 of a power of ten or more had the right sign. Within one oxidation state, the 2708 changes were off by 67% of their measured mean size, and 92% of the 1736 of a power of ten or more had the right sign. The check of ωB97M-V, whose marks were 2 powers of ten, 50% and 85%, was missed. For the 80 with a ligand that we class, like this one, as binding by three or more donors, the mean error was +6.2, with a standard deviation of 4.0. For the 7 with this case's charges, the mean error was +5.8, with a standard deviation of 2.9. For the 10 with this ion, the mean error was +0.7, with a standard deviation of 3.6. For the 14 with this ligand, the mean error was +4.2, with a standard deviation of 1.5.", "scatter": "Independent searches of one solute's outer waters scatter by about 6 kJ/mol, which here is a standard deviation of about 1.4 in the value.", "log₁₀ K of binding": {"ωB97M-V": 9.5, "PBE0-D3(BJ)": 11.5, "r²SCAN-D4": 11.5}, "agreement": "The 3 methods agree in sign, and span 2.0, or 21% of ωB97M-V's value. They share the structures and the model of the water, whose errors aren't in that spread."}, {"model": "with no outer waters", "equation": "[La(H₂O)₉]³⁺ + C₆H₅O₇³⁻ ⇌ [La(C₆H₅O₇)(H₂O)₆] + 3 H₂O", "known_error": "Against 553 binding constants that were measured, or follow from measured constants, ωB97M-V's values with no outer waters were 9.3 powers of ten off on average (185% of their mean size), with a mean error of +9.3. The other methods' average misses were: PBE0-D3(BJ) 10.0, r²SCAN-D4 10.1, LC-ωPBE-D3(BJ) 10.4, CCSD(T) 9.1 (on 188). Between like-charged cases that differ only in the ion or the ligand, the 2741 changes were off by 121% of their measured mean size, and 93% of the 1754 of a power of ten or more had the right sign. Within one oxidation state, the 2708 changes were off by 120% of their measured mean size, and 93% of the 1736 of a power of ten or more had the right sign. The check of ωB97M-V, whose marks were 2 powers of ten, 50% and 85%, was missed. For the 80 with a ligand that we class, like this one, as binding by three or more donors, the mean error was +16.8, with a standard deviation of 9.9. For the 7 with this case's charges, the mean error was +27.5, with a standard deviation of 6.1. For the 10 with this ion, the mean error was +6.9, with a standard deviation of 5.5. For the 14 with this ligand, the mean error was +14.1, with a standard deviation of 5.5.", "log₁₀ K of binding": {"ωB97M-V": 17.1, "PBE0-D3(BJ)": 16.1, "r²SCAN-D4": 16.7, "LC-ωPBE-D3(BJ)": 16.3}, "agreement": "The 4 methods agree in sign, and span 1.0, or 6% of ωB97M-V's value. They share the structures and the model of the water, whose errors aren't in that spread.", "in_another_continuum": {"ωB97M-V in C-PCM": 32.6}}], "free_energy's_parts_kJ_per_mol": {"ωB97M-V energy in a vacuum": -3090.5, "ωB97M-V SMD solvation": 2994.9, "B3LYP-D4 nuclear motion, with spin and symmetry": -2.0, "total with no outer waters": -97.5, "ωB97M-V change to the model with outer waters": 43.5, "total with 12 outer waters": -54.0}, "species": [{"species": "[La(H₂O)₉]³⁺", "spin": "singlet", "coordination_number": 9, "shape": "tricapped trigonal prismatic", "bonds_to_the_centre": [{"donor": "H₂O", "B3LYP-D4_lengths_Å": [2.641, 2.646, 2.65, 2.651, 2.655, 2.655, 2.656, 2.662, 2.664], "ωB97M-V_bond_orders": [0.26, 0.25, 0.25, 0.25, 0.25, 0.25, 0.24, 0.24, 0.24]}], "ωB97M-V_charges_e": {"La": 1.75, "H₂O, on average": 0.14}, "most_positive_proton": {"on": "O", "ωB97M-V_charge_e": 0.426, "B3LYP-D4_bond_length_Å": 0.97}, "ωB97M-V_levels_eV": {"highest filled": -12.187, "lowest empty": 0.184}, "ωB97M-V_dipole_D": 1.79, "ωB97M-V_SMD_solvation_energy_kJ_per_mol": -1807.2, "B3LYP-D4_zero_point_energy_kJ_per_mol": 554.2, "symmetry_number": 6, "searched": {"relaxations by the learned potential": 528, "constitutions ranked by DFT": 21, "forms that DFT began to relax": 13}, "other_forms": [{"form": "[La(H₂O)₈]³⁺", "spin": "singlet", "shape": "square antiprismatic", "donors": {"H₂O": 8}, "free_energy_above_it_with_no_outer_waters_kJ_per_mol": {"ωB97M-V": 7.3, "PBE0-D3(BJ)": 3.0, "r²SCAN-D4": 10.3, "LC-ωPBE-D3(BJ)": 1.9}}, {"form": "[La(H₂O)₁₀]³⁺", "spin": "singlet", "shape": "bicapped square antiprismatic", "donors": {"H₂O": 10}, "free_energy_above_it_with_no_outer_waters_kJ_per_mol": {"ωB97M-V": 26.3, "PBE0-D3(BJ)": 30.6, "r²SCAN-D4": 25.0, "LC-ωPBE-D3(BJ)": 33.5}}], "forms_compared_with_outer_waters": {"about": "Each is from its own search, and as DFT left it. Their free energies are by ωB97M-V and the learned potential's vibrations, and are unsure by about 10 kJ/mol. ", "forms": [{"form": "[La(H₂O)₉]³⁺", "spin": "singlet", "shape": "capped square antiprismatic", "donors": {"H₂O": 9}, "free_energy_kJ_per_mol": 0}, {"form": "[La(H₂O)₈]³⁺", "spin": "singlet", "shape": "dodecahedral", "donors": {"H₂O": 8}, "free_energy_kJ_per_mol": 6}]}, "its_clusters_with_outer_waters": [{"hydrogen_bonds_given_to_the_outer_waters": 17, "hydrogen_bonds_taken_from_them": 7, "ωB97M-V_charge_on_them_e": 0.63, "B3LYP-D4_bonds_to_the_centre_Å": {"H₂O": [2.608, 2.65, 2.668, 2.682, 2.689, 2.706, 2.726, 2.734, 2.77]}, "ωB97M-V_chemical_potential_less_that_with_no_outer_waters_kJ_per_mol": 7.0}, {"hydrogen_bonds_given_to_the_outer_waters": 17, "hydrogen_bonds_taken_from_them": 4, "ωB97M-V_charge_on_them_e": 0.75, "B3LYP-D4_bonds_to_the_centre_Å": {"H₂O": [2.608, 2.616, 2.645, 2.663, 2.668, 2.675, 2.704, 2.715, 2.719]}, "ωB97M-V_chemical_potential_less_that_with_no_outer_waters_kJ_per_mol": -7.0}]}, {"species": "C₆H₅O₇³⁻", "spin": "singlet", "the_ligands'_movable_protons_are_on": {"alcohol O": 1}, "most_positive_proton": {"on": "O", "ωB97M-V_charge_e": 0.385, "B3LYP-D4_bond_length_Å": 0.98}, "ωB97M-V_most_negative_donor's_charge_e": -0.79, "ωB97M-V_levels_eV": {"highest filled": -9.117, "lowest empty": 1.081}, "ωB97M-V_dipole_D": 4.81, "ωB97M-V_SMD_solvation_energy_kJ_per_mol": -1658.4, "B3LYP-D4_zero_point_energy_kJ_per_mol": 300.8, "symmetry_number": 1, "searched": {"relaxations by the learned potential": 264, "constitutions ranked by DFT": 3, "forms that DFT began to relax": 4}, "its_clusters_with_outer_waters": [{"hydrogen_bonds_given_to_the_outer_waters": 0, "hydrogen_bonds_taken_from_them": 10, "ωB97M-V_charge_on_them_e": -0.82, "ωB97M-V_chemical_potential_less_that_with_no_outer_waters_kJ_per_mol": -39.9}, {"hydrogen_bonds_given_to_the_outer_waters": 0, "hydrogen_bonds_taken_from_them": 12, "ωB97M-V_charge_on_them_e": -0.9, "ωB97M-V_chemical_potential_less_that_with_no_outer_waters_kJ_per_mol": -43.4}, {"hydrogen_bonds_given_to_the_outer_waters": 0, "hydrogen_bonds_taken_from_them": 12, "ωB97M-V_charge_on_them_e": -0.86, "ωB97M-V_chemical_potential_less_that_with_no_outer_waters_kJ_per_mol": -43.7}]}, {"species": "[La(C₆H₅O₇)(H₂O)₆]", "spin": "singlet", "coordination_number": 9, "shape": "tricapped trigonal prismatic", "bonds_to_the_centre": [{"donor": "carboxyl O (like atom 4) of C₆H₅O₇", "B3LYP-D4_lengths_Å": [2.515, 2.57], "ωB97M-V_bond_orders": [0.33, 0.31]}, {"donor": "carboxyl O (like atom 2) of C₆H₅O₇", "B3LYP-D4_lengths_Å": [2.562], "ωB97M-V_bond_orders": [0.3]}, {"donor": "H₂O", "B3LYP-D4_lengths_Å": [2.654, 2.672, 2.68, 2.682, 2.705, 2.744], "ωB97M-V_bond_orders": [0.24, 0.24, 0.23, 0.23, 0.22, 0.21]}], "ωB97M-V_charges_e": {"La": 1.61, "C₆H₅O₇": -2.21, "H₂O, on average": 0.1}, "the_ligands'_movable_protons_are_on": {"alcohol O": 1}, "most_positive_proton": {"on": "O", "ωB97M-V_charge_e": 0.425, "B3LYP-D4_bond_length_Å": 0.97}, "ωB97M-V_levels_eV": {"highest filled": -9.665, "lowest empty": 0.408}, "ωB97M-V_dipole_D": 25.68, "ωB97M-V_SMD_solvation_energy_kJ_per_mol": -378.3, "B3LYP-D4_zero_point_energy_kJ_per_mol": 684.3, "symmetry_number": 1, "searched": {"relaxations by the learned potential": 1176, "constitutions ranked by DFT": 128, "forms that DFT began to relax": 22}, "other_forms": [{"form": "[La(C₆H₅O₇)(H₂O)₆]", "spin": "singlet", "shape": "tricapped trigonal prismatic", "donors": {"alcohol OH of C₆H₅O₇": 1, "carboxyl O (like atom 4) of C₆H₅O₇": 1, "carboxyl O (like atom 2) of C₆H₅O₇": 1, "H₂O": 6}, "the_ligands'_movable_protons_are_on": {"alcohol O, bound to the centre": 1}, "free_energy_above_it_with_no_outer_waters_kJ_per_mol": {"ωB97M-V": -7.8, "PBE0-D3(BJ)": -18.5, "r²SCAN-D4": -11.0, "LC-ωPBE-D3(BJ)": -17.9}}, {"form": "[La(C₆H₅O₇)(H₂O)₅]", "spin": "singlet", "shape": "dodecahedral", "donors": {"alcohol OH of C₆H₅O₇": 1, "carboxyl O (like atom 4) of C₆H₅O₇": 1, "carboxyl O (like atom 2) of C₆H₅O₇": 1, "H₂O": 5}, "the_ligands'_movable_protons_are_on": {"alcohol O, bound to the centre": 1}, "free_energy_above_it_with_no_outer_waters_kJ_per_mol": {"ωB97M-V": -8.1, "PBE0-D3(BJ)": -23.1, "r²SCAN-D4": -9.4, "LC-ωPBE-D3(BJ)": -23.6}}], "B3LYP-D4_harmonic_wavenumbers_cm⁻¹": "35i 29 50 54 64 71 78 82 87 95 97 99 118 122 129 140 140 147 153 155 181 186 190 197 203 213 217 222 228 230 237 240 251 263 268 268 284 303 313 344 349 352 358 368 376 392 395 416 452 478 480 539 577 579 661 672 729 741 785 797 817 844 924 936 966 976 1063 1085 1109 1197 1251 1300 1318 1365 1411 1417 1432 1443 1448 1542 1558 1566 1568 1574 1580 1588 1598 1603 3049 3052 3124 3127 3352 3359 3611 3730 3759 3760 3761 3812 3812 3819 3839 3840 3842", "B3LYP-D4_atoms_Å": "La 0.000 0.000 0.000; O 4.067 -1.976 3.103; C 2.865 -1.347 2.632; C 1.681 -2.060 3.339; C 0.275 -1.819 2.814; O 0.094 -1.970 1.559; O -0.653 -1.533 3.611; C 3.027 0.133 3.022; C 2.082 1.146 2.390; O 2.562 2.251 2.020; O 0.849 0.852 2.271; C 2.804 -1.554 1.087; O 2.473 -0.568 0.359; O 3.084 -2.692 0.650; H 1.855 -3.144 3.229; H 1.730 -1.822 4.410; H 2.913 0.213 4.117; H 4.055 0.435 2.781; O 1.380 2.243 -0.451; O -2.047 0.003 1.767; O -1.671 2.026 -0.546; O -2.133 -1.182 -1.048; O 0.074 0.412 -2.647; O 0.838 -2.226 -1.369; H 4.109 -2.856 2.693; H 0.853 3.022 -0.686; H 1.808 2.457 0.416; H -2.231 0.877 2.142; H -1.705 -0.541 2.520; H -1.461 2.854 -0.087; H -2.601 1.851 -0.332; H -1.969 -1.750 -1.817; H -2.623 -1.739 -0.422; H 0.062 -0.419 -3.148; H -0.651 0.942 -3.014; H 0.204 -2.959 -1.345; H 1.614 -2.546 -0.865", "forms_compared_with_outer_waters": {"about": "Each is from its own search, and as DFT left it. Their free energies are by ωB97M-V and the learned potential's vibrations, and are unsure by about 10 kJ/mol. ", "forms": [{"form": "[La(C₆H₅O₇)(H₂O)₆]", "spin": "singlet", "shape": "capped square antiprismatic", "donors": {"carboxyl O (like atom 4) of C₆H₅O₇": 2, "carboxyl O (like atom 2) of C₆H₅O₇": 1, "H₂O": 6}, "the_ligands'_movable_protons_are_on": {"alcohol O": 1}, "free_energy_kJ_per_mol": 0}, {"form": "[La(C₆H₅O₇)(H₂O)₆]", "spin": "singlet", "shape": "capped square antiprismatic", "donors": {"alcohol OH of C₆H₅O₇": 1, "carboxyl O (like atom 4) of C₆H₅O₇": 1, "carboxyl O (like atom 2) of C₆H₅O₇": 1, "H₂O": 6}, "the_ligands'_movable_protons_are_on": {"alcohol O, bound to the centre": 1}, "free_energy_kJ_per_mol": 4}]}, "its_clusters_with_outer_waters": [{"hydrogen_bonds_given_to_the_outer_waters": 9, "hydrogen_bonds_taken_from_them": 11, "ωB97M-V_charge_on_them_e": -0.06, "B3LYP-D4_bonds_to_the_centre_Å": {"carboxyl O (like atom 2) of C₆H₅O₇": [2.586], "carboxyl O (like atom 4) of C₆H₅O₇": [2.599, 2.6], "H₂O": [2.637, 2.675, 2.677, 2.712, 2.723, 2.734]}, "ωB97M-V_chemical_potential_less_that_with_no_outer_waters_kJ_per_mol": -26.0}], "the_first_cluster's_B3LYP-D4_atoms_Å": "La 0.000 0.000 0.000; O 4.145 -0.539 3.671; C 2.884 -0.372 3.007; C 1.946 -1.480 3.558; C 0.678 -1.823 2.801; O 0.756 -1.953 1.538; O -0.389 -2.034 3.441; C 2.452 1.053 3.376; C 1.173 1.628 2.797; O 1.095 2.884 2.705; O 0.228 0.854 2.445; C 3.145 -0.546 1.480; O 2.494 0.168 0.660; O 4.020 -1.385 1.165; H 2.535 -2.413 3.558; H 1.708 -1.243 4.603; H 2.336 1.093 4.473; H 3.272 1.740 3.124; O 0.951 2.495 -0.168; O -2.010 -1.158 1.406; O -2.038 1.727 0.167; O -1.928 -0.937 -1.697; O 0.345 0.994 -2.511; O 1.005 -1.895 -1.534; H 4.617 -1.238 3.183; H 0.450 3.236 -0.575; H 1.166 2.819 0.725; H -2.743 -0.564 1.688; H -1.593 -1.519 2.225; H -1.756 2.521 0.690; H -2.814 1.383 0.659; H -2.676 -0.324 -1.765; H -2.296 -1.771 -1.303; H 0.154 0.300 -3.176; H -0.384 1.651 -2.602; H 0.776 -1.829 -2.481; H 1.970 -2.142 -1.471; O -3.823 0.767 2.052; H -4.749 0.669 2.317; H -3.310 1.059 2.855; O -0.358 -1.295 -3.888; H -0.686 -1.563 -4.759; H -1.131 -1.282 -3.276; O -2.046 1.450 3.931; H -1.284 1.344 3.317; H -1.884 0.742 4.598; O -1.231 -0.621 5.594; H -1.892 -1.175 6.035; H -0.868 -1.186 4.864; O -0.566 4.703 -0.979; H -0.942 4.607 -0.079; H -1.149 4.164 -1.555; O 3.575 -2.588 -1.256; H 4.023 -2.073 -1.966; H 3.802 -2.123 -0.414; O -1.862 2.660 -2.374; H -2.128 2.268 -1.506; H -2.634 2.594 -2.955; O 4.593 -0.910 -3.231; H 4.189 -1.113 -4.089; H 4.031 -0.188 -2.843; O 3.125 0.961 -1.942; H 3.025 0.631 -1.020; H 2.198 1.074 -2.239; O -2.713 -3.149 -0.329; H -2.619 -2.514 0.421; H -1.838 -3.606 -0.317; O -0.087 -4.026 -0.109; H 0.272 -3.447 -0.816; H 0.105 -3.469 0.677; O -1.225 3.883 1.651; H -1.847 4.135 2.350; H -0.418 3.531 2.114"}], "run_times": ["a search by a learned potential (OrbMol-v2, with a cheap continuum), with single points by B3LYP-D4 in C-PCM water in PySCF, 2 runs (3 to 31 atoms): 18 to 610 s each on 8 vCPUs (AMD EPYC).", "relaxation of the likeliest forms by B3LYP-D4 in C-PCM water, in PySCF, 6 runs (18 to 31 atoms): 251 to 1,680 s each on 8 vCPUs (AMD EPYC, Intel Xeon).", "a search by a learned potential (OrbMol-v2, with a cheap continuum), with single points and forces by B3LYP-D4 in C-PCM water in PySCF (31 atoms): 472 s on 8 vCPUs (AMD EPYC).", "a search by a learned potential (OrbMol-v2, with a cheap continuum and a closed-shell stand-in for the centre), with single points by B3LYP-D4 in C-PCM water in PySCF (28 atoms): 480 s on 8 vCPUs (AMD EPYC).", "a search by a learned potential (OrbMol-v2, with a cheap continuum and a closed-shell stand-in for the centre), with single points and forces by B3LYP-D4 in C-PCM water in PySCF (31 atoms): 455 s on 8 vCPUs (Intel Xeon).", "relaxation of the likeliest forms by B3LYP-D4 in C-PCM water, in PySCF (3 atoms): 17 s on 4 vCPUs (AMD EPYC).", "vibrations by B3LYP-D4 in C-PCM water, in PySCF (3 atoms): 5 s on 4 vCPUs (AMD EPYC).", "def2-TZVPD single points in PySCF, in four functionals in SMD water, and in ωB97M-V also in C-PCM and a vacuum, 8 runs (3 to 28 atoms): 11 to 849 s each on 4 vCPUs (AMD EPYC, Intel Xeon).", "def2-TZVPD single points in PySCF, with no result as it ran out of memory, 2 runs: 41 to 49 s each on 4 vCPUs (AMD EPYC, Intel Xeon).", "def2-TZVPD single points in PySCF, in four functionals in SMD water, and in ωB97M-V also in C-PCM and a vacuum, 4 runs (31 atoms): 718 to 1,450 s each on 8 vCPUs (AMD EPYC, Intel Xeon).", "vibrations by B3LYP-D4 in C-PCM water, in PySCF, 5 runs (18 to 31 atoms): 273 to 1,394 s each on 16 vCPUs (AMD EPYC, Intel Xeon).", "a search of outer waters by a learned potential (OrbMol-v2, with a cheap continuum), 9 runs (54 to 73 atoms): 668 to 2,139 s each on 32 vCPUs (AMD EPYC, Intel Xeon).", "relaxation with outer waters by B3LYP-D4 in C-PCM water, in PySCF, 11 runs (54 to 64 atoms): 632 to 1,263 s each on 16 vCPUs (AMD EPYC, Intel Xeon).", "a search of outer waters by a learned potential (OrbMol-v2, with a cheap continuum), with a closed-shell stand-in for the centre, 6 runs (61 to 73 atoms): 1,634 to 3,139 s each on 32 vCPUs (AMD EPYC, Intel Xeon).", "def2-TZVPD single points in PySCF, in three functionals in SMD water, 7 runs (54 to 64 atoms): 712 to 1,331 s each on 32 vCPUs (AMD EPYC, Intel Xeon).", "vibrations with outer waters by B3LYP-D4 in C-PCM water, in PySCF, 18 runs (54 to 73 atoms): 1,976 to 5,043 s each on 32 vCPUs (AMD EPYC, Intel Xeon).", "a search by a learned potential (OrbMol-v2, with a cheap continuum), with single points by B3LYP-D4 in C-PCM water in PySCF (18 atoms): 146 s on 16 vCPUs (Intel Xeon).", "a search by a learned potential (OrbMol-v2, with a cheap continuum), with single points and forces by B3LYP-D4 in C-PCM water in PySCF, 2 runs (43 atoms): 1,850 to 2,244 s each on 16 vCPUs (AMD EPYC).", "relaxation of the likeliest forms by B3LYP-D4 in C-PCM water, in PySCF, 4 runs (37 to 40 atoms): 1,630 to 3,496 s each on 16 vCPUs (AMD EPYC, Intel Xeon).", "a search by a learned potential (OrbMol-v2, with a cheap continuum and a closed-shell stand-in for the centre), with single points and forces by B3LYP-D4 in C-PCM water in PySCF, 2 runs (40 atoms): 1,866 to 3,867 s each on 16 vCPUs (AMD EPYC, Intel Xeon).", "def2-TZVPD single points in PySCF, in four functionals in SMD water, and in ωB97M-V also in C-PCM and a vacuum, 8 runs (34 to 40 atoms): 849 to 1,548 s each on 16 vCPUs (AMD EPYC, Intel Xeon).", "vibrations by B3LYP-D4 in C-PCM water, in PySCF, 3 runs (34 to 37 atoms): 1,801 to 2,507 s each on 32 vCPUs (AMD EPYC, Intel Xeon).", "relaxation with outer waters by B3LYP-D4 in C-PCM water, in PySCF, 4 runs (73 atoms): 1,254 to 2,697 s each on 32 vCPUs (AMD EPYC).", "def2-TZVPD single points in PySCF, in three functionals in SMD water, 2 runs (73 atoms): 1,480 to 1,531 s each on 60 vCPUs (AMD EPYC)."]}